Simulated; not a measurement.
{"formula": "Ce2Pd2In", "space_group": "P4/mbm", "property": "a calculation that gave no result", "of": {"calculation": "the Raman spectrum"}, "method": {"name": "the Raman spectrum, for the crystal as relaxed in r²SCAN", "program": "dft"}, "notes": ["The remaining notes are on the crystal's structure and ground state.", "r²SCAN leaves the 4f electron of trivalent Ce at the Fermi level, which can make an insulator a metal. A partly filled 4f shell has several states in r²SCAN, and a calculation can end in one that is up to 0.1 eV per atom above the lowest.", "r²SCAN can give a metal moments that are too large, or that the real one lacks, and can choose the wrong order."], "caution": "The crystal's structure or ground state is in some doubt; see the notes after the results.", "structure": {"cell": {"a": 7.807, "c": 3.867}, "sites": [["Ce", "4g", 0.1751, 0.6751, 0], ["Pd", "4h", 0.3705, 0.8705, 0.5], ["In", "2b", 0, 0, 0.5]], "relaxed_in": "r²SCAN", "starting_structure": "a calculated one from the Materials Project"}, "ground_state": {"method": "r²SCAN", "program": "dft", "energy_above_hull_meV_per_atom": 23, "magnetic_order": "ferromagnetic", "kind_of_order_is_decided_in_this_method": false}, "notes_on_the_results": {"notes": ["The electrons, or their response, did not reach self-consistency.", "The remaining notes are on the crystal's structure and ground state.", "The crystal lies 23 meV per atom above another structure of this formula, one from the Materials Project in space group P4/mbm, which starts out like this one and relaxes to a lower minimum.", "The magnetic order is undecided, since the runs disagree on how the lowest states rank.", "The magnetic order is in doubt, since the runs that ranked the orders may have filled the orbitals differently.", "An earlier run with moments ended about 24 meV per atom below the ground state that is given, in a state of the electrons that the final runs didn't find again. So the crystal's energy is probably too high by about that, and the differences between its magnetic orders are in doubt."]}, "run_times": {"this_calculation": ["r²SCAN finite-difference Γ-point phonons with their ground state, with its SCF unconverged, 2 runs (10 atoms, 400 k-points, spin-polarised): 17 to 24 min each on 16 vCPUs (Intel Xeon)."]}}